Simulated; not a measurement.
{"formula": "Y2GeSe", "space_group": "I4_1/amd", "property": "band gap", "method": {"name": "HSE06, without phonons or spin–orbit coupling", "program": "dft", "known_error": "In our tests HSE06 closed several narrow gaps, of up to 0.3 eV, and an optical one of 0.75 eV. A zero can also be false where the real crystal has a lower symmetry."}, "notes": ["The calculation keeps the crystal's symmetry, so it could miss a gap that needs orbitals or charges to order, or atoms to pair."], "caution": "The crystal's structure or ground state is in some doubt; see the notes after the results.", "structure": {"origin_choice": 2, "cell": {"a": 5.804, "c": 11.69}, "sites": [["Y", "8e", 0, 0.25, 0.1201], ["Ge", "4a", 0, 0.75, 0.125], ["Se", "4b", 0, 0.25, 0.375]], "relaxed_in": "r²SCAN+rVV10", "starting_structure": "a guess, made by putting other elements into another crystal's structure, and relaxing or resizing it with learned potentials"}, "values": {"band_gap_eV": 0.0}, "ground_state": {"method": "r²SCAN+rVV10", "program": "dft", "energy_above_hull_meV_per_atom": 0, "band_gap_eV": 0.0, "magnetic_order": "none"}, "notes_on_the_results": {"notes": ["The valence and conduction bands overlap, by at least 0.49 eV.", "The remaining notes are on the crystal's structure and ground state.", "Learned potentials relaxed some other structures of this formula and put them higher, and DFT didn't calculate them, so one may still be lower."]}, "run_times": {"this_property": ["HSE06 single point with band energies (8 atoms, 75 k-points, bands at 6 k-points): 89 s on 16 vCPUs (AMD EPYC)."]}}